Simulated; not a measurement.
{"formula": "LiBaGaAs2", "space_group": "C2/m", "property": "refractive index and optical absorption", "method": {"name": "r²SCAN by independent particles, moved to HSE06's gap, without excitons, local fields, phonons or spin–orbit coupling", "program": "dft", "known_error": "In our tests on 54 crystals with direct gaps over 1.2 eV, it missed the refractive index measured below the gap by 3% on average, while Abbe numbers were about a quarter too high, and absorption near the edge was often only half the measured."}, "caution": "Some of these results are doubtful; see the notes after them.", "structure": {"cell": {"a": 13.263, "b": 4.212, "c": 10.232, "beta": 122.23}, "sites": [["Li", "4i", 0.1437, 0, 0.4295], ["Ba", "4i", 0.3175, 0, 0.8499], ["Ga", "4i", 0.4663, 0, 0.3188], ["As", "4i", 0.0541, 0, 0.8406], ["As", "4i", 0.3378, 0, 0.4258]], "relaxed_in": "r²SCAN", "starting_structure": "a calculated one from the Alexandria database"}, "values": {"refractive_index_at_long_wavelengths": 3.26, "electronic_permittivity": 10.6, "refractive_index_at_589_nm": 3.62, "refractive_index_at_589_nm_by_polarisation": {"along b": 3.52, "nearly perpendicular to the bc plane": 3.55, "at 7° from c": 3.8}, "birefringence_at_long_wavelengths": 0.234, "birefringence_at_589_nm": 0.281, "abbe_number": null, "onset_of_direct_absorption_at_1_per_μm_eV": 1.0, "onset_above_band_gap_eV": 0.17, "onset_of_direct_absorption_at_10_per_μm_eV": 2.27, "direct_absorption_at_589_nm_per_μm": 9.1, "efficiency_of_an_ideal_solar_cell_0.5_μm_thick_by_direct_absorption_percent": 24.8}, "ground_state": {"method": "r²SCAN", "program": "dft", "energy_above_hull_meV_per_atom": 0, "magnetic_order": "none"}, "notes_on_the_results": {"notes": ["Every transition is moved up by 0.22 eV, which makes the least direct gap 0.83 eV, as in HSE06. That is also its band gap.", "The transition across r²SCAN's least direct gap, at Γ, is allowed: its Kane energy 2|p|²/m is 1.23 eV, as a mean over polarisations. Another strong transition lies only 0.10 eV higher, and isn't counted.", "Some polarisation reaches 1 per μm at 0.88 eV, and at 1.22 eV all of them do, a spread of 0.34 eV. The first polarisation lies at 11° from a and the last at 20° from c, 88° apart.", "Up to 8 eV, the mean ε₂, smoothed by 0.1 eV, has peaks of 16 at 3.4 eV and 13 at 4.5 eV.", "Light of 589 nm lies above the direct gap, so the index there is the real part of a complex one, which we haven't tested and which can change fast with the wavelength. The mean index rises by 0.5473 from 656 to 486 nm, for an Abbe number of 4.8, which doesn't count, since the crystal absorbs at or near those wavelengths.", "Sunlight (AM1.5G) offers 52.7 mA/cm² above the band gap of 0.83 eV, of which a film 500 nm thick on a mirror, with no reflection at its front, absorbs 49.2. With only the radiative loss of a perfect absorber with that gap, a film's efficiency would be 24.8%.", "Spin–orbit coupling, which is left out, narrows the band gap by 0.06 eV, and may move the onsets by as much.", "The onsets share the error of HSE06's gap. In our tests on 27 semiconductors to which it gave under 1 eV, HSE06 missed the measured gap by 0.2 eV on average.", "The remaining notes are on the crystal's structure and ground state.", "At its size, the gap in r²SCAN is typically 20 to 40% too narrow, by our tests, and can be under half the real one."]}, "run_times": {"this_property": ["HSE06 single point with band energies (10 atoms, 81 k-points, bands at 5 k-points): 24 s on 16 vCPUs (Intel Xeon).", "r²SCAN single point with independent-particle optics (10 atoms, 144 k-points, 111 bands, k·p interpolation between the k-points): 98 s on 4 vCPUs (Intel Xeon).", "r²SCAN single point with independent-particle optics (10 atoms, 144 k-points, 1 k-point for the optics, 26 empty bands): 47 s on 4 vCPUs (Intel Xeon).", "Together these used 16 vCPU-minutes."]}}